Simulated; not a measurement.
{"formula": "SrAlSiH", "space_group": "P3m1", "property": "large polarons", "method": {"name": "r²SCAN, by Fröhlich's model and Feynman's solution of it, from the band masses, the Born charges and the vibrations at Γ", "program": "dft", "known_error": "In our tests on six simple semiconductors and halides, the electrons' coupling lay within 20% of the value that follows from measurements in five (listed by Devreese, arXiv:cond-mat/0004497) and was half of it in CuCl (whose measured phonon we took from memory), and holes, edges of d or f bands and compounds of Pb, Bi or Po weren't tested."}, "notes": ["Masses are in electron masses, at the polar phonons' energy from each band edge, and α is the Fröhlich coupling. The model leaves out short-range forces, which can trap a carrier whatever its α."], "caution": "Some of these results are doubtful; see the notes after them.", "structure": {"cell": {"a": 4.217, "c": 4.973}, "sites": [["Sr", "1a", 0, 0, 0], ["Al", "1b", "1/3", "2/3", 0.459], ["Si", "1c", "2/3", "1/3", 0.5534], ["H", "1b", "1/3", "2/3", 0.1099]], "relaxed_in": "r²SCAN", "starting_structure": "a calculated one from the Materials Project"}, "values": {"electron_frohlich_coupling": 0.447, "electron_polaron_binding_meV": 21, "electron_polaron_mass_m_e": 0.38, "hole_frohlich_coupling": 0.538, "hole_polaron_binding_meV": 26, "hole_polaron_mass_m_e": 0.77, "mean_longitudinal_polar_phonon_meV": 48}, "ground_state": {"method": "r²SCAN", "program": "dft", "energy_above_hull_meV_per_atom": 0, "magnetic_order": "none"}, "notes_on_the_results": {"notes": ["ε∞ is 11.29 and ε₀ is 17.4, and 1/ε∞ − 1/ε₀, as a mean over directions, is 0.0313. The longitudinal polar modes that screen most lie between 21 and 161 meV. One mean stands for them only roughly.", "Electrons, at M: the conductivity mass is 0.35, and α uses ⟨√m⟩² = 0.54. Summed over the polar modes, α is 0.45, and with a mean phonon of 47 meV the length √(ħ/2mω) is 12.3 Å. The polaron is bound by 21.0 meV, and its mass is 0.38. With the band's anisotropy, the coupling adds to the polaron's mass, to first order, as α = 0.61 would in a round band. By direction and band, the masses run from about 0.18 to 5.9 or more, so one mass stands for them only roughly.", "Holes, at A: the conductivity mass is 0.70, and α uses ⟨√m⟩² = 0.93. Summed over the polar modes, α is 0.54, and with a mean phonon of 48 meV the length √(ħ/2mω) is 9.2 Å. The polaron is bound by 26.2 meV, and its mass is 0.77.", "Each band within 0.12 eV of an edge is calculated out to 0.4 Å⁻¹ from it, and interpolated smoothly between the calculated directions. The conductivity mass is from the carriers' mean squared speed in those bands, by Boltzmann's weights. Their kT is set to two fifths of the phonons' energy, so that a parabolic band's current would be carried at that energy.", "For the coupling and the range of masses, a band is taken as a parabola in each direction, which understates α and the polaron's mass where it flattens further out. Where it doesn't reach the phonons' energy, the parabola is fitted where it comes nearest to that, and is rough. In the coupling, a split-off band counts by its Boltzmann factor at 300 K, or is left out if it's over 0.04 eV away and flat in some direction. A polaron's mass is the conductivity mass times the factor that Feynman's whole solution gives for the ellipsoid that best fits its band.", "With so narrow a calculated gap, ε∞ and a light band's mass can be far off, and the polarons' values with them.", "The remaining notes are on the crystal's structure and ground state.", "At its size, the gap in r²SCAN is typically 20 to 40% too narrow, by our tests, and can be under half the real one."]}, "run_times": {"this_property": ["r²SCAN DFPT Γ-point phonons, permittivity and Born charges with their ground state (4 atoms, 448 k-points, further k-points of its own for the field's response): 16 s on 16 vCPUs (AMD EPYC).", "r²SCAN single point with band energies, 2 runs (4 atoms, 448 k-points): 7 s (bands at 98 k-points) and 9 s (bands at 56 k-points) on 4 vCPUs (AMD EPYC).", "r²SCAN single point with band energies (4 atoms, 448 k-points, bands at 169 k-points): 20 s on 4 vCPUs (Intel Xeon).", "Together these used 6.7 vCPU-minutes."]}}